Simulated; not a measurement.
{"formula": "K6NiSi2O8", "space_group": "P-1", "property": "spin–orbit splittings at the band edges", "method": {"name": "r²SCAN with spin–orbit coupling", "program": "dft", "known_error": "In our tests on 11 semiconductors with no atom heavier than tellurium, r²SCAN's split-off energies were typically 5% under the measured ones (in Carrier and Wei, arXiv:cond-mat/0403409), while its gaps are usually too narrow, and its spin splittings have had only one test against measurement (Sakano et al., arXiv:1205.3005)."}, "notes": ["The bands, and so the gap, were made self-consistent with spin–orbit coupling, with no atom moved.", "The crystal has an inversion, which with time reversal keeps every level twofold, so no band's spins are split.", "Coordinates of k are in the reciprocal axes of the conventional cell.", "The remaining notes are on the crystal's structure and ground state.", "In a compound of low-spin Fe, Co or Ni without moments, the gap in r²SCAN+U can be too wide as well as too narrow."], "values": {"r²SCAN_gap_without_the_coupling_eV": 1.93, "r²SCAN_gap_with_the_coupling_eV": 1.91, "valence_top_at": "zone-boundary point k = (0.5, 0.5, 0)", "conduction_bottom_at": "Γ", "valence_spin_splitting_meV": 0, "valence_spin_splitting_coefficient_α_eV_Å": 0, "conduction_spin_splitting_meV": 0, "conduction_spin_splitting_coefficient_α_eV_Å": 0}, "structure": {"cell": {"a": 6.167, "b": 6.663, "c": 7.437, "alpha": 83.86, "beta": 87.76, "gamma": 69.6}, "sites": [["K", "2i", 0.2011, 0.1955, 0.5261], ["K", "2i", 0.2729, 0.3077, 0.0533], ["K", "2i", 0.3428, 0.6662, 0.3366], ["Ni", "1a", 0, 0, 0], ["Si", "2i", 0.2181, 0.7433, 0.7699], ["O", "2i", 0.02, 0.0374, 0.2473], ["O", "2i", 0.1684, 0.5364, 0.7104], ["O", "2i", 0.2466, 0.734, 0.993], ["O", "2i", 0.4367, 0.7785, 0.6614]], "relaxed_in": "r²SCAN+U (U = 2.4 eV on Ni)", "starting_structure": "a guess, made by putting other elements into another crystal's structure, and relaxing or resizing it with learned potentials"}, "ground_state": {"method": "r²SCAN+U", "program": "dft", "energy_above_hull_meV_per_atom": 27, "magnetic_order": "none"}, "notes_on_the_results": {"notes": ["Without the coupling, neither edge is a threefold level that lies clear of the other bands, so no split-off energy is given."]}, "run_times": {"this_property": ["r²SCAN single point (17 atoms, 36 k-points): 17 s on 4 vCPUs (Intel Xeon).", "r²SCAN single point (17 atoms, 144 k-points): 15 s on 16 vCPUs (Intel Xeon).", "r²SCAN single point with band energies, 2 runs (17 atoms, 36 k-points): 6 s (bands at 155 k-points) and 10 s (bands at 37 k-points) on 16 vCPUs.", "r²SCAN+SOC single point with band energies (17 atoms, 36 k-points, with a search for the band edges over many further k-points): 21 s on 16 vCPUs (Intel Xeon).", "Together these used 15 vCPU-minutes."]}}